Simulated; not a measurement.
{"formula": "Zn2ScAsO6", "space_group": "C2/c", "property": "Bader charges", "method": {"name": "r²SCAN, with Bader's analysis of the density", "program": "our DFT code", "known_error": "In our tests on over 100 crystals, our DFT code's and VASP's mean charges of an element differed by 0.01 e in the median, and by about 0.3 e at most, in perchlorates, where our DFT code's match a calculation with all the electrons."}, "notes": ["A Bader charge is not an oxidation state: in a salt it's usually smaller, and in an alloy it also counts how the atoms share the space.", "Our own script averages the atoms' charges, and gives any maximum of the density on a bond between two like atoms of a non-metal or metalloid to those atoms.", "The remaining notes are on the crystal's structure and ground state.", "The gap in r²SCAN is typically 20 to 30% too narrow, by our tests."], "structure": {"cell": {"a": 9.405, "b": 8.926, "c": 5.298, "beta": 97.2}, "sites": [["Zn", "8f", 0.1794, 0.0943, 0.295], ["Sc", "4e", 0, 0.4072, 0.25], ["As", "4e", 0, 0.7702, 0.25], ["O", "8f", 0.1019, 0.2495, 0.0615], ["O", "8f", 0.1092, 0.3991, 0.6298], ["O", "8f", 0.1235, 0.0995, 0.6406]], "relaxed_in": "r²SCAN", "starting_structure": "a calculated one from the Alexandria database"}, "values": {"mean_charges_e": {"Zn": 1.35, "Sc": 2.1, "As": 2.86, "O": -1.28}, "mean_basin_volumes_Å3": {"Zn": 10.3, "Sc": 8.4, "As": 6.0, "O": 12.5}}, "ground_state": {"method": "r²SCAN", "program": "our DFT code", "energy_above_hull_meV_per_atom": 70, "magnetic_order": "none"}, "run_times": {"this_property": ["Our DFT code, r²SCAN single point with Bader charges (20 atoms, 180 k-points): 13 s on 16 vCPUs (AMD EPYC)."]}}